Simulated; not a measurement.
{"formula": "AuSb3", "space_group": "R-3m", "property": "relaxed structure and formation energy", "method": {"name": "r²SCAN+rVV10", "program": "dft"}, "notes": ["A learned potential took the relaxation's first steps, and DFT finished it. No distortion of lower symmetry was looked for, except any that an order of spins or orbitals brings, so the crystal may be unstable against one.", "The values with spin–orbit coupling rest on a further run, with no atom moved. All the others leave it out.", "The hull is built from a list of measured and predicted phases of these elements, in the same method. Most of those were relaxed by a learned potential and then loosely by DFT, which in a few left the potential's cell as it was.", "In our tests the cohesive energies of 22 transition metals missed by 0.4 eV per atom on average, and a compound carries its elements' errors in proportion.", "The states at the Fermi level are averaged over about 0.1 eV.", "A label such as Sb1 counts that element's sites, in the structure's order.", "The formation energy is relative to fcc Au and rhombohedral Sb."], "values": {"formation_energy_eV_per_atom": 0.001, "energy_above_hull_meV_per_atom": 43, "cohesive_energy_eV_per_atom": 3.05, "band_gap_eV": 0.0, "states_at_fermi_level_per_eV_per_atom": 0.45, "unenhanced_sommerfeld_coefficient_mJ_per_K2_per_mol_of_atoms": 1.07, "density_g_per_cm3": 9.15, "volume_Å3_per_atom": 25.52, "magnetic_order": "none", "formation_energy_with_spin_orbit_eV_per_atom": 0.0, "band_gap_with_spin_orbit_eV": 0.0, "states_at_fermi_level_with_spin_orbit_per_eV_per_atom": 0.45, "dimensions_of_bonding": 3, "is_polar": false, "nearest_neighbours_Å": {"Au–Sb": 2.84, "Sb–Sb": 3.05}, "neighbours": {"Au": "6 Sb at 2.84 Å [octahedron, angles 86 to 94°]", "Sb1": "6 Sb at 3.05 Å [octahedron, angles 86 to 94°]", "Sb2": "3 Au at 2.84 Å and 3 Sb at 3.05 Å"}, "lowest_mixture_of_other_formulas": [{"formula": "AuSb2", "space_group": "Pa-3", "share_of_atoms": 0.75, "formation_energy_eV_per_atom": -0.055, "structure_is_from": "the Materials Project"}, {"formula": "Sb", "share_of_atoms": 0.25}], "energy_above_that_mixture_meV_per_atom": 43}, "measured": ["Measured on Sb3Au (Im-3m): volume 28.09 Å³/atom (diffraction)."], "structure": {"cell": {"a": 4.166, "c": 20.38}, "sites": [["Au", "3a", 0, 0, 0], ["Sb", "3b", 0, 0, 0.5], ["Sb", "6c", 0, 0, 0.259]], "relaxed_in": "r²SCAN+rVV10", "before_relaxation": {"source": "a calculated one from the Alexandria database", "space_group": "R-3m", "cell": {"a": 4.215, "c": 20.746}, "sites": [["Au", "3a", 0, 0, 0], ["Sb", "3b", 0, 0, 0.5], ["Sb", "6c", 0, 0, 0.2589]]}}, "notes_on_the_results": {"notes": ["Learned potentials relaxed some other structures of this formula and put them higher, and DFT didn't calculate them. The nearest are in space groups Im-3m and P4/mmm, and are estimated to lie about 60 and 80 meV per atom higher.", "The relaxed crystal is itself among the listed phases, one from Alexandria.", "No moments survive from a start with parallel spins."], "on_the_method": {"known_error": "On compounds with a large volume per atom in our tests, it missed measured formation enthalpies by 0.06 eV per atom and volumes by 1.7% on average. Its competing phases and elements may have used any of our builds. Put on one zero, their energies agreed within 0.13 meV per atom in nine of ten, but about one magnetic run in fifty ended in another state."}}, "run_times": {"relaxation_and_ground_state": ["The learned potential PET-MAD, first guess at the structure, which DFT may not use (4 atoms): 10 s on 4 vCPUs (Intel Xeon).", "r²SCAN+rVV10 single point, 3 runs (4 atoms): from 7 s (108 k-points, spin-polarised) to 13 s (338 k-points, spin-polarised, light settings) on 4 vCPUs (Intel Xeon), summing to 30 s.", "r²SCAN+rVV10 relaxation (4 atoms, 392 k-points, 5 steps): 25 s on 4 vCPUs (Intel Xeon).", "r²SCAN+rVV10 relaxation (4 atoms, 2,048 k-points, 5 steps): 18 s on 16 vCPUs (Intel Xeon).", "r²SCAN+rVV10 single point with band energies (4 atoms, 500 k-points, bands at 213 k-points): 22 s on 4 vCPUs (Intel Xeon).", "r²SCAN+rVV10 single point with density of states (4 atoms, 1,372 k-points): 33 s on 4 vCPUs (Intel Xeon).", "r²SCAN+rVV10+SOC single point with density of states (4 atoms, 1,372 k-points): 11 s on 16 vCPUs (AMD EPYC).", "Together these used 16 vCPU-minutes."]}}